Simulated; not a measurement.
{"material": "Pt(111) on ScPO₄(100) (zircon structure)", "family": "metal films on oxides and halides", "design": {"metal": "Pt(111)", "substrate": "ScPO4(100)"}, "interface": "Pt(111) on ScPO₄(100) (zircon structure)", "metal_structure": "fcc", "model": "A clean film on a clean face, at 0 K. It is strained to a common cell with at least six of its atoms to a layer, and never to a smaller one or a multiple of that, even where the two lattices match, so it usually meets the face at many different sites. The work of adhesion is the work to part them, or twice the metal's surface energy if that is less. The contact angle follows from it by the Young–Dupré equation.", "method": "r²SCAN+rVV10 with PAW at 450 eV, in the DFT code. The learned potential PET-MAD searched for the face's reconstruction and the film's placing, and DFT relaxed the lowest that it found, with the ceramic's lower half held and the film's outer layers rigid. There is no dipole correction. Each material's crystal and surface energy, and an insulator's band edges, were calculated once beforehand, and aren't among this design's timed runs.", "check_against_measurements": {"summary": "The work of adhesion was compared with published wetting, mostly read at second hand (Harding 1970, Ogino 1973, Li 1992, Gladkikh 2015, and others). Nearly all is of liquid drops, whose works were divided by 0.78, the median ratio of the liquids' measured tensions to the calculated surface energies. On 46 pairs, changes were 0.73 J/m² off, against 0.84 for predicting none, but changes of substrate alone were no better than predicting none, and Fe, Co and Ni on silica came out about 1 J/m² too low. So the least change is supported only for a change of metal. A single contact angle, fitted to all pairs, does better, at 0.60. Pairs that reacted in the laboratory were left out, though some are allowed here, such as Ti on MgO. The angle was not scored, and the height and the barrier are unchecked. Three pairs that were found later, on Y₂O₃ and BaTiO₃, were missed by 0.4 to 0.6 J/m², and leave those figures nearly as they are. Only 16 of the listed crystals were compared, so the rest are unchecked, as are films of Sb, Bi and compounds.", "properties": {"work of adhesion": {"bar": "missed, with an error in a change of 0.73 J/m² where at most 0.45 was allowed, and 73% of signs right where 80% were needed", "least_change_taken_as_resolved": "0.8 J/m²"}}, "failed": {"a work of adhesion's change between two substrates": "an error in a change of 0.68 J/m², against a bar of 0.45 and 0.60 for predicting no change"}}, "known_limit": "The work to part is the strained film's, while the metal's surface energy is the unstrained one. The contact angle, the cap on the work of adhesion and any interface energy therefore mix the two, and may be biased where the strain changes the film's area by over 5%, as it does in this cell. The size of that bias wasn't calculated.", "work_of_adhesion_J_per_m2": 0.7, "work_to_part_J_per_m2": 0.7, "work_to_part_before_sides_relax_J_per_m2": 0.87, "work_to_part_by_PET_MAD_J_per_m2": 0.31, "given_back_as_sides_relax_J_per_m2": {"film": 0.04, "ceramic": 0.14}, "contact_angle_degrees": 132, "metal_surface_energy_J_per_m2": 2.1, "ceramic_surface_energy_mean_of_both_faces_J_per_m2": 0.94, "first_layer_above_highest_ceramic_atom_angstrom": 2.12, "first_layer_to_nearest_ceramic_atom": {"Pt–O": {"least_angstrom": 2.21, "mean_angstrom": 2.84, "film_atoms": 16, "film_atoms_near_the_least": 6, "near_means_within_angstrom": 0.35}, "Pt–Sc": {"least_angstrom": 3.34, "mean_angstrom": 3.69, "film_atoms": 16, "film_atoms_near_the_least": 6, "near_means_within_angstrom": 0.35}, "Pt–P": {"least_angstrom": 3.4, "mean_angstrom": 3.71, "film_atoms": 16, "film_atoms_near_the_least": 6, "near_means_within_angstrom": 0.35}}, "in_the_top_angstrom_of_a_cell_of_the_bare_face": "2 O", "area_angstrom2": 114.0, "film_principal_strains": [0.0428, 0.0241], "angle_as_laid_between_film_shortest_in_plane_bond_and_face_shortest_repeat_degrees": 0.0, "k_mesh": [4, 2, 1], "electron_barrier_with_HSE06_edges_eV": 2.84, "ceramic_HSE06_gap_on_its_mesh_eV": 6.75, "barrier_range_over_the_middle_atoms_eV": 0.22, "barrier_definition": "The bulk's HSE06 conduction edge, lined up on the electrostatic potential at the slab's middle atoms, less the slab's r²SCAN+rVV10 Fermi level. The range is the span of those atoms' line-ups. That span is between single sites of a thin, relaxed slab, and isn't the mean's error. In 173 test designs the innermost atoms alone moved the mean by at most about 0.25 eV.", "bulk_HSE06_and_r2SCAN_edges_seconds_on_16_CPUs": 99, "crystals": ["ScPO₄ is indexed in I41/amd, with a = 6.565 Å, c = 5.790 Å, as DFT relaxed it. It started from the Crystallography Open Database's entry 9001949, which PET-MAD relaxed first."], "structure_relaxed_by_PET_MAD": {"cell_angstrom": [[5.79, 0.0, 0.0], [0.0, 19.695, 0.0], [0.0, 0.0, 28.72]], "elements": ["O", "O", "O", "O", "O", "O", "Sc", "Sc", "Sc", "Sc", "Sc", "Sc", "P", "P", "P", "O", "O", "O", "P", "P", "P", "O", "O", "O", "O", "O", "O", "O", "O", "O", "O", "O", "O", "O", "O", "O", "O", "O", "O", "O", "O", "O", "Sc", "Sc", "Sc", "Sc", "Sc", "Sc", "P", "P", "P", "P", "P", "P", "O", "O", "O", "O", "O", "O", "O", "O", "O", "O", "O", "O", "O", "O", "O", "O", "O", "O", "O", "O", "O", "O", "O", "O", "Sc", "Sc", "Sc", "Sc", "Sc", "Sc", "P", "P", "P", "P", "P", "P", "O", "O", "O", "O", "O", "O", "O", "O", "O", "O", "O", "O", "O", "O", "O", "O", "O", "O", "Pt", "Pt", "Pt", "Pt", "Pt", "Pt", "Pt", "Pt", "Pt", "Pt", "Pt", "Pt", "Pt", "Pt", "Pt", "Pt", "Pt", "Pt", "Pt", "Pt", "Pt", "Pt", "Pt", "Pt", "Pt", "Pt", "Pt", "Pt", "Pt", "Pt", "Pt", "Pt", "Pt", "Pt", "Pt", "Pt", "Pt", "Pt", "Pt", "Pt", "Pt", "Pt", "Pt", "Pt", "Pt", "Pt", "Pt", "Pt", "Pt", "Pt", "Pt", "Pt", "Pt", "Pt", "Pt", "Pt", "Pt", "Pt", "Pt", "Pt", "Pt", "Pt", "Pt", "Pt"], "positions_angstrom": [[3.948, 0.001, 5.501], [3.948, 6.566, 5.501], [3.948, 13.131, 5.501], [3.288, 3.282, 5.5], [3.288, 9.847, 5.5], [3.288, 16.412, 5.5], [1.54, 3.284, 6.745], [1.54, 9.849, 6.745], [1.54, 16.414, 6.745], [5.697, 0.0, 6.744], [5.697, 6.565, 6.744], [5.697, 13.13, 6.744], [2.901, 0.0, 6.591], [2.901, 6.565, 6.591], [2.901, 13.13, 6.591], [1.876, 5.397, 6.571], [1.876, 11.962, 6.571], [1.876, 18.528, 6.571], [4.336, 3.283, 6.59], [4.336, 9.848, 6.59], [4.336, 16.413, 6.59], [1.878, 1.169, 6.576], [1.878, 7.734, 6.576], [1.878, 14.299, 6.576], [5.36, 2.115, 6.573], [5.36, 8.68, 6.573], [5.36, 15.245, 6.573], [5.359, 4.452, 6.573], [5.359, 11.017, 6.573], [5.359, 17.582, 6.573], [3.805, 19.693, 7.872], [3.805, 6.563, 7.872], [3.805, 13.128, 7.872], [3.431, 3.284, 7.872], [3.431, 9.849, 7.872], [3.431, 16.414, 7.872], [0.467, 19.694, 8.785], [0.467, 6.564, 8.785], [0.467, 13.129, 8.785], [0.98, 3.283, 8.785], [0.98, 9.848, 8.785], [0.98, 16.413, 8.785], [4.342, 0.0, 9.972], [4.342, 6.565, 9.972], [4.342, 13.13, 9.972], [2.895, 3.282, 9.972], [2.895, 9.848, 9.972], [2.895, 16.413, 9.972], [5.79, 3.282, 9.972], [5.79, 9.848, 9.972], [5.79, 16.413, 9.972], [1.447, 0.0, 9.972], [1.447, 6.565, 9.972], [1.447, 13.13, 9.972], [4.815, 4.47, 9.972], [4.815, 11.035, 9.972], [4.815, 17.6, 9.972], [2.422, 5.378, 9.972], [2.422, 11.943, 9.972], [2.422, 18.508, 9.972], [4.815, 2.095, 9.972], [4.815, 8.66, 9.972], [4.815, 15.225, 9.972], [2.422, 1.187, 9.972], [2.422, 7.752, 9.972], [2.422, 14.318, 9.972], [0.973, 3.273, 11.174], [0.973, 9.856, 11.174], [0.971, 16.414, 11.168], [0.476, 0.007, 11.176], [0.476, 6.565, 11.167], [0.476, 13.121, 11.175], [3.403, 3.248, 12.107], [3.404, 9.868, 12.107], [3.394, 16.408, 12.054], [3.832, 19.716, 12.108], [3.841, 6.564, 12.05], [3.832, 13.1, 12.106], [1.494, 3.288, 13.264], [1.497, 9.831, 13.265], [1.463, 16.406, 13.217], [5.746, 19.681, 13.262], [5.77, 6.558, 13.216], [5.749, 13.132, 13.261], [2.873, 19.674, 13.317], [2.911, 6.556, 13.286], [2.876, 13.14, 13.316], [4.366, 3.293, 13.312], [4.369, 9.826, 13.312], [4.322, 16.404, 13.292], [1.898, 1.174, 13.381], [1.908, 7.732, 13.314], [1.86, 14.299, 13.294], [5.342, 2.098, 13.38], [5.38, 8.664, 13.289], [5.332, 15.234, 13.312], [1.902, 5.385, 13.3], [1.902, 11.944, 13.385], [1.86, 18.513, 13.296], [5.378, 4.454, 13.287], [5.344, 11.022, 13.375], [5.325, 17.58, 13.322], [3.889, 19.598, 14.463], [3.949, 6.543, 14.399], [3.895, 13.226, 14.458], [3.355, 3.381, 14.461], [3.361, 9.745, 14.464], [3.276, 16.39, 14.402], [5.2, 6.578, 16.597], [3.713, 23.727, 16.598], [5.168, 11.468, 16.633], [3.653, 9.044, 16.599], [7.953, 6.562, 16.621], [6.585, 23.755, 16.552], [5.188, 16.401, 16.616], [3.64, 13.878, 16.598], [7.924, 11.473, 16.636], [6.56, 9.046, 16.544], [5.198, 21.318, 16.631], [3.687, 18.885, 16.598], [7.945, 16.429, 16.59], [6.538, 13.907, 16.55], [7.956, 21.315, 16.641], [6.558, 18.892, 16.544], [6.551, 7.338, 18.783], [5.086, 24.569, 18.767], [6.558, 12.288, 18.823], [5.113, 9.795, 18.809], [3.665, 7.37, 18.761], [8.022, 24.574, 18.787], [6.591, 17.183, 18.779], [5.104, 14.728, 18.784], [3.665, 12.244, 18.815], [7.994, 9.798, 18.815], [6.569, 22.135, 18.823], [5.136, 19.645, 18.813], [3.684, 17.22, 18.758], [8.041, 14.723, 18.769], [3.674, 22.091, 18.816], [8.017, 19.641, 18.81], [8.017, 8.145, 20.953], [6.569, 5.683, 20.953], [8.017, 13.069, 20.953], [6.569, 10.607, 20.953], [5.122, 8.145, 20.953], [3.674, 5.683, 20.953], [8.017, 17.992, 20.953], [6.569, 15.53, 20.953], [5.122, 13.069, 20.953], [3.674, 10.607, 20.953], [8.017, 22.916, 20.953], [6.569, 20.454, 20.953], [5.122, 17.992, 20.953], [3.674, 15.53, 20.953], [5.122, 22.916, 20.953], [3.674, 20.454, 20.953], [5.122, 6.504, 23.22], [3.674, 23.737, 23.22], [5.122, 11.427, 23.22], [3.674, 8.965, 23.22], [8.017, 6.504, 23.22], [6.569, 23.737, 23.22], [5.122, 16.351, 23.22], [3.674, 13.889, 23.22], [8.017, 11.427, 23.22], [6.569, 8.965, 23.22], [5.122, 21.275, 23.22], [3.674, 18.813, 23.22], [8.017, 16.351, 23.22], [6.569, 13.889, 23.22], [8.017, 21.275, 23.22], [6.569, 18.813, 23.22]]}, "structure_relaxed_by_DFT": {"cell_angstrom": [[5.79, 0.0, 0.0], [0.0, 19.695, 0.0], [0.0, 0.0, 28.72]], "elements": ["O", "O", "O", "O", "O", "O", "Sc", "Sc", "Sc", "Sc", "Sc", "Sc", "P", "P", "P", "O", "O", "O", "P", "P", "P", "O", "O", "O", "O", "O", "O", "O", "O", "O", "O", "O", "O", "O", "O", "O", "O", "O", "O", "O", "O", "O", "Sc", "Sc", "Sc", "Sc", "Sc", "Sc", "P", "P", "P", "P", "P", "P", "O", "O", "O", "O", "O", "O", "O", "O", "O", "O", "O", "O", "O", "O", "O", "O", "O", "O", "O", "O", "O", "O", "O", "O", "Sc", "Sc", "Sc", "Sc", "Sc", "Sc", "P", "P", "P", "P", "P", "P", "O", "O", "O", "O", "O", "O", "O", "O", "O", "O", "O", "O", "O", "O", "O", "O", "O", "O", "Pt", "Pt", "Pt", "Pt", "Pt", "Pt", "Pt", "Pt", "Pt", "Pt", "Pt", "Pt", "Pt", "Pt", "Pt", "Pt", "Pt", "Pt", "Pt", "Pt", "Pt", "Pt", "Pt", "Pt", "Pt", "Pt", "Pt", "Pt", "Pt", "Pt", "Pt", "Pt", "Pt", "Pt", "Pt", "Pt", "Pt", "Pt", "Pt", "Pt", "Pt", "Pt", "Pt", "Pt", "Pt", "Pt", "Pt", "Pt", "Pt", "Pt", "Pt", "Pt", "Pt", "Pt", "Pt", "Pt", "Pt", "Pt", "Pt", "Pt", "Pt", "Pt", "Pt", "Pt"], "positions_angstrom": [[3.948, 0.001, 5.501], [3.948, 6.566, 5.501], [3.948, 13.131, 5.501], [3.288, 3.282, 5.5], [3.288, 9.847, 5.5], [3.288, 16.412, 5.5], [1.54, 3.284, 6.745], [1.54, 9.849, 6.745], [1.54, 16.414, 6.745], [5.697, 0.0, 6.744], [5.697, 6.565, 6.744], [5.697, 13.13, 6.744], [2.901, 0.0, 6.591], [2.901, 6.565, 6.591], [2.901, 13.13, 6.591], [1.876, 5.397, 6.571], [1.876, 11.962, 6.571], [1.876, 18.528, 6.571], [4.336, 3.283, 6.59], [4.336, 9.848, 6.59], [4.336, 16.413, 6.59], [1.878, 1.169, 6.576], [1.878, 7.734, 6.576], [1.878, 14.299, 6.576], [5.36, 2.115, 6.573], [5.36, 8.68, 6.573], [5.36, 15.245, 6.573], [5.359, 4.452, 6.573], [5.359, 11.017, 6.573], [5.359, 17.582, 6.573], [3.805, 19.693, 7.872], [3.805, 6.563, 7.872], [3.805, 13.128, 7.872], [3.431, 3.284, 7.872], [3.431, 9.849, 7.872], [3.431, 16.414, 7.872], [0.467, 19.694, 8.785], [0.467, 6.564, 8.785], [0.467, 13.129, 8.785], [0.98, 3.283, 8.785], [0.98, 9.848, 8.785], [0.98, 16.413, 8.785], [4.342, 0.0, 9.972], [4.342, 6.565, 9.972], [4.342, 13.13, 9.972], [2.895, 3.282, 9.972], [2.895, 9.848, 9.972], [2.895, 16.413, 9.972], [5.79, 3.282, 9.972], [5.79, 9.848, 9.972], [5.79, 16.413, 9.972], [1.447, 0.0, 9.972], [1.447, 6.565, 9.972], [1.447, 13.13, 9.972], [4.815, 4.47, 9.972], [4.815, 11.035, 9.972], [4.815, 17.6, 9.972], [2.422, 5.378, 9.972], [2.422, 11.943, 9.972], [2.422, 18.508, 9.972], [4.815, 2.095, 9.972], [4.815, 8.66, 9.972], [4.815, 15.225, 9.972], [2.422, 1.187, 9.972], [2.422, 7.752, 9.972], [2.422, 14.318, 9.972], [0.98, 3.269, 11.163], [0.979, 9.858, 11.164], [0.979, 16.412, 11.156], [0.469, 0.01, 11.165], [0.468, 6.565, 11.156], [0.469, 13.118, 11.164], [3.4, 3.238, 12.072], [3.399, 9.881, 12.072], [3.394, 16.408, 12.02], [3.839, 19.726, 12.071], [3.844, 6.561, 12.017], [3.838, 13.088, 12.07], [1.493, 3.296, 13.278], [1.493, 9.82, 13.285], [1.467, 16.405, 13.219], [5.749, 19.671, 13.282], [5.764, 6.558, 13.223], [5.749, 13.14, 13.274], [2.87, 19.669, 13.269], [2.903, 6.556, 13.243], [2.871, 13.144, 13.271], [4.371, 3.296, 13.269], [4.372, 9.822, 13.267], [4.33, 16.403, 13.249], [1.906, 1.173, 13.362], [1.904, 7.731, 13.261], [1.862, 14.304, 13.226], [5.336, 2.097, 13.361], [5.376, 8.659, 13.22], [5.334, 15.233, 13.26], [1.9, 5.385, 13.253], [1.908, 11.944, 13.365], [1.864, 18.506, 13.225], [5.378, 4.456, 13.222], [5.337, 11.02, 13.358], [5.33, 17.578, 13.268], [3.884, 19.56, 14.414], [3.934, 6.545, 14.362], [3.889, 13.257, 14.412], [3.361, 3.41, 14.416], [3.365, 9.712, 14.417], [3.288, 16.391, 14.361], [5.225, 6.599, 16.516], [3.698, 23.738, 16.518], [5.185, 11.468, 16.59], [3.682, 9.064, 16.514], [7.976, 6.566, 16.574], [6.581, 23.774, 16.491], [5.166, 16.408, 16.573], [3.643, 13.886, 16.519], [7.944, 11.489, 16.598], [6.591, 9.049, 16.466], [5.174, 21.336, 16.592], [3.652, 18.912, 16.515], [7.922, 16.454, 16.511], [6.536, 13.927, 16.495], [7.934, 21.318, 16.596], [6.518, 18.898, 16.469], [6.562, 7.347, 18.712], [5.082, 24.581, 18.687], [6.563, 12.304, 18.755], [5.121, 9.785, 18.727], [3.683, 7.371, 18.679], [8.03, 24.573, 18.714], [6.582, 17.193, 18.709], [5.092, 14.726, 18.714], [3.672, 12.253, 18.735], [8.011, 9.79, 18.735], [6.559, 22.153, 18.755], [5.114, 19.639, 18.736], [3.666, 17.22, 18.68], [8.041, 14.735, 18.688], [3.663, 22.101, 18.734], [8.004, 19.633, 18.728], [8.012, 8.145, 20.85], [6.564, 5.683, 20.85], [8.012, 13.069, 20.85], [6.564, 10.607, 20.85], [5.117, 8.145, 20.85], [3.67, 5.683, 20.85], [8.012, 17.993, 20.85], [6.564, 15.531, 20.85], [5.117, 13.069, 20.85], [3.67, 10.607, 20.85], [8.012, 22.917, 20.85], [6.564, 20.455, 20.85], [5.117, 17.993, 20.85], [3.67, 15.531, 20.85], [5.117, 22.917, 20.85], [3.67, 20.455, 20.85], [5.117, 6.504, 23.116], [3.67, 23.737, 23.116], [5.117, 11.428, 23.116], [3.67, 8.966, 23.116], [8.012, 6.504, 23.116], [6.564, 23.737, 23.116], [5.117, 16.352, 23.116], [3.67, 13.89, 23.116], [8.012, 11.428, 23.116], [6.564, 8.966, 23.116], [5.117, 21.275, 23.116], [3.67, 18.813, 23.116], [8.012, 16.352, 23.116], [6.564, 13.89, 23.116], [8.012, 21.275, 23.116], [6.564, 18.813, 23.116]]}, "run_times": ["search of a film's placings with PET-MAD (172 atoms): 120 s on 16 vCPUs (AMD EPYC).", "r²SCAN+rVV10 relaxation of a slab, 5 runs (64 to 172 atoms): 74 to 687 s each on 16 vCPUs (AMD EPYC, Intel Xeon).", "r²SCAN+rVV10 levels of a slab (172 atoms): 152 s on 16 vCPUs (AMD EPYC)."]}